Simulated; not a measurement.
{"formula": "Ba2LuInSe5", "space_group": "Cmc2_1", "property": "Bader charges", "method": {"name": "r²SCAN+rVV10, with Bader's analysis of the density", "program": "our DFT code", "known_error": "In our tests on over 100 crystals, our DFT code's and VASP's mean charges of an element differed by 0.01 e in the median, and by about 0.3 e at most, in perchlorates, where our DFT code's match a calculation with all the electrons."}, "notes": ["Sites are numbered by element in the order of the structure's list, and are given only where an element's atoms differ by 0.05 e or more.", "A Bader charge is not an oxidation state: in a salt it's usually smaller, and in an alloy it also counts how the atoms share the space.", "Our own script averages the atoms' charges, and gives any maximum of the density on a bond between two like atoms of a non-metal or metalloid to those atoms.", "The remaining notes are on the crystal's structure and ground state.", "The gap in r²SCAN+rVV10 is typically 20 to 30% too narrow, by our tests."], "values": {"mean_charges_e": {"Ba": 1.46, "Lu": 1.91, "In": 1.1, "Se": -1.19}, "charges_of_unlike_sites_e": {"Se1": -0.93, "Se2": -1.33, "Se3": -1.25, "Se4": -1.35, "Se5": -1.07}, "mean_basin_volumes_Å3": {"Ba": 26.8, "Lu": 15.0, "In": 19.9, "Se": 35.0}}, "structure": {"cell": {"a": 4.232, "b": 18.725, "c": 13.304}, "sites": [["Ba", "4a", 0, 0.1179, 0], ["Ba", "4a", 0, 0.1337, 0.3692], ["Lu", "4a", 0, 0.211, 0.664], ["In", "4a", 0, 0.4477, 0.2447], ["Se", "4a", 0, 0.052, 0.6304], ["Se", "4a", 0, 0.291, 0.0274], ["Se", "4a", 0, 0.3116, 0.31], ["Se", "4a", 0, 0.3547, 0.6816], ["Se", "4a", 0, 0.4949, 0.9159]], "relaxed_in": "r²SCAN+rVV10", "starting_structure": "a calculated one from the Open Quantum Materials Database"}, "ground_state": {"method": "r²SCAN+rVV10", "program": "our DFT code", "energy_above_hull_meV_per_atom": 0, "magnetic_order": "none"}, "run_times": {"this_property": ["Our DFT code, r²SCAN+rVV10 single point with Bader charges (18 atoms, 80 k-points): 41 s on 16 vCPUs (AMD EPYC)."]}}